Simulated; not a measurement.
{"formula": "Mg4CdS5", "space_group": "I-4m2", "property": "point defect", "of": {"defect": "Tb on Cd's site"}, "method": {"name": "HSE06 supercell at one k-point, with the atoms held where r²SCAN left them after a search in PBEsol, and corrected for its size, with the 4f electrons of Tb held in the core, as many as Tb³⁺ has", "program": "VASP 6.6.1, with our DFT code for the band gap and the permittivities, and pydefect 0.10.1 for the correction", "known_error": "This sort of defect wasn't checked systematically, but donors' levels deeper than 0.1 eV were 0.3 eV from measured ones on average, and anion vacancies' 0.5 eV; any level at which the 4f shell of Tb gains or loses an electron is missing, and so is any charge that needs one."}, "notes": ["Charges from +1 to −1 were calculated, in a supercell of 90 atoms whose images lie 12.1 Å apart. There, at one mean-value k-point, away from Γ, VASP relaxed nine defect structures with PBEsol, and then, with r²SCAN, the best at each charge that the defect held. A relaxation stops, often at its first step in the second functional, once it is predicted to gain under 4 meV more in the first or 8 meV in the second, and that gain is counted. One that runs out of steps may have up to 50 meV left. The size correction (after Kumagai and Oba) uses a static permittivity of 6.7 to 6.8 by axis.", "The 4f electrons of Tb are held in the core, so any band edge, level or trapping that they would bring is left out.", "Only the nearest neighbours are listed, so longer bonds may be left out.", "The remaining notes are on the crystal's structure and ground state.", "The gap in r²SCAN is typically 20 to 30% too narrow, by our tests."], "caution": "Some of these results are doubtful; see the notes after them.", "values": {"host_band_gap_eV": 3.74, "stable_charges": [1, 0], "further_charges_may_be_stable": true, "transition_levels": [{"charges": "+1/0", "above_valence_band_eV": null, "below_conduction_band_eV": null}]}, "structure": {"cell": {"a": 4.037, "c": 28.479}, "sites": [["Mg", "4e", 0, 0, 0.2009], ["Mg", "4e", 0, 0, 0.3974], ["Cd", "2a", 0, 0, 0], ["S", "2c", 0, 0.5, 0.25], ["S", "4f", 0, 0.5, 0.054], ["S", "4f", 0, 0.5, 0.6518]], "relaxed_in": "r²SCAN", "starting_structure": "a calculated one, made by putting other elements into a structure from the Materials Project or the Crystallography Open Database and relaxing it with the learned potential PET-OMat"}, "ground_state": {"method": "r²SCAN", "program": "our DFT code", "energy_above_hull_meV_per_atom": 27, "magnetic_order": "none"}, "notes_on_the_results": {"notes": ["VASP then ran HSE06 on three of the defect's structures and on the perfect cell, with the atoms held. Those are the states that were stable in r²SCAN or might become so, and the hybrid hasn't tested any other charge. The valence-band top is the perfect cell's highest level, moved by r²SCAN's step from its k-point to the true top, and the gap of 3.7 eV is HSE06's by our DFT code.", "As the Fermi level rises through the gap, the defect's charge goes from +1 to 0. (+1/0) isn't settled: at a charge of 0, the study in r²SCAN, with self-interaction taken out, traps its electron, and the hybrid binds it less than that study does, and by under 0.6 eV if at all, on a structure from that study. Whatever that state's energy, the charges +1 and −1 cross 3.71 eV above the valence-band top and 0.03 eV below the conduction-band bottom, so the donor level is at least that deep. It isn't known whether the defect can turn negative.", "Counting from the valence-band top, the study from r²SCAN's energies, in the same gap, has (+1/0) at 3.26 eV. That study's energy at a charge of 0 isn't plain r²SCAN's, whose self-interaction tends to spread a carrier. The trapped electron's energy is taken from its orbital, as calculated in the same structure without that carrier. Not all of that study's levels are settled.", "At a charge of +1, it has 4 S at 2.61 Å, where Cd had 4 S at 2.54 Å.", "With self-interaction taken out, the study in r²SCAN traps an electron 0.48 eV from the conduction-band bottom, at a charge of 0. Methods can differ by half an eV or more on such a carrier, even on one structure.", "These further numbers aren't settled. A state at a charge of 0 isn't counted, since a carrier is bound less than in r²SCAN with its self-interaction taken out. If it is counted, then by HSE06's own states, at +1, 0 and −1, the metastable (+1/0) lies 0.00 eV below the conduction-band bottom.", "No starting structure put a second electron into the first one's distortion, so a state with two may lie lower than any here, which would deepen its level or add one.", "HSE06 often makes so wide a gap too narrow, by a few tenths of an eV or, in the widest, by over 2 eV, so levels may lie further from one edge or both than is given, and one just inside the true gap may be missed.", "The remaining notes are on the crystal's structure and ground state.", "Another structure of this formula, one from Alexandria in space group P3m1, lies 6 meV per atom below the crystal."]}, "run_times": {"this_property": ["Our DFT code, r²SCAN single point (10 atoms, 49 k-points): 7 s on 4 vCPUs (AMD EPYC).", "Our DFT code, HSE06 single point (10 atoms, 25 k-points): 17 s on 16 vCPUs (AMD EPYC).", "Our DFT code, r²SCAN single point with band energies (10 atoms, 81 k-points, bands at 4 k-points): 8 s on 4 vCPUs (AMD EPYC).", "Our DFT code, r²SCAN DFPT Γ-point phonons, permittivity and Born charges with their ground state (10 atoms, 49 k-points, further k-points of its own for the field's response): 24 s on 16 vCPUs (AMD EPYC).", "pydefect, finite-size charge corrections, 14 runs: 2 to 5 s each on 4 vCPUs, summing to 41 s.", "Its runs, timed or not, include those on the perfect crystal, and the semilocal search for the defect's structures."]}}